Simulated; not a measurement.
{"formula": "BaCu5AuP2", "space_group": "P4/mmm", "property": "optical response and colour of a metal", "method": {"name": "r²SCAN", "program": "dft", "known_error": "In our tests on 21 metals, its reflectance near 633 nm missed the measured one by 4 percentage points in the median, but by 19 to 28 in copper, TiN and AuAl₂, and in an earlier test by 38 in VN."}, "notes": ["The spectrum is that of independent particles, without local fields or spin–orbit coupling. The free electrons' damping isn't calculated, but taken as 0.1 eV. The transitions between bands are smeared by 0.1 eV, and their lifetimes, which would smooth peaks and dips, are left out.", "A reflectance is a flat surface's at normal incidence, and the colour is that of its mirror reflection in daylight. They and ε are means over polarisations. The film is free-standing and has that mean ε, and the sunlight is AM1.5G. The sphere is far smaller than the wavelength, and a value for a range is a mean over photon energy.", "r²SCAN puts the filled d bands of Cu too high, so any transitions from them begin too low, in a true metal by some tenths of an eV.", "The lowest plasmon is taken as the first energy at which ε₁ rises through zero with an ε₂ under 2, or under 5 if that zero is sharp. The strongest peak of energy loss can lie far higher. Over 8 eV ε₁ often grazes zero, so the plasmon can be many eV wide, and another zero could have counted. Its energy hasn't been tested against measurement."], "values": {"unscreened_plasma_energy_of_free_electrons_eV": 4.18, "least_unscreened_plasma_energy_over_polarisations_eV": 3.57, "polarisation_of_plasmon_and_onset": "across c", "lowest_plasmon_eV": 12.36, "interband_onset_eV": null, "reflectance_percent": {"450 nm": 37, "550 nm": 48, "633 nm": 48, "650 nm": 47}, "permittivity_at_633_nm": {"ε1": 1.2, "ε2": 15}, "interband_ε2": {"0.5 eV": 9.9, "0.75 eV": 8.8, "1 eV": 17, "1.25 eV": 20, "1.5 eV": 16, "2 eV": 15, "3 eV": 9.6, "5 eV": 5.9}, "colour_CIELAB": {"L*": 74, "a*": -3, "b*": 9, "C*": 9}, "sunlight_absorbed_by_an_opaque_piece_percent": 50, "daylight_through_a_10_nm_film_percent": 34, "width_of_hyperbolic_range_eV": 0.0, "absorption_of_a_small_sphere_in_water_um2_per_um3": {"400 to 700 nm": 19, "700 to 1350 nm": 7.6}, "mean_interband_ε2_from_800_to_2500_nm": 15}, "structure": {"cell": {"a": 4.133, "c": 8.869}, "sites": [["Ba", "1a", 0, 0, 0], ["Cu", "1d", 0.5, 0.5, 0.5], ["Cu", "4i", 0, 0.5, 0.3174], ["Au", "1b", 0, 0, 0.5], ["P", "2h", 0.5, 0.5, 0.2085]], "relaxed_in": "r²SCAN", "starting_structure": "a calculated one, made by putting other elements into a structure from the Materials Project or the Crystallography Open Database and relaxing it with the learned potential PET-OMat"}, "ground_state": {"method": "r²SCAN", "program": "dft", "energy_above_hull_meV_per_atom": 0, "magnetic_order": "none"}, "notes_on_the_results": {"notes": ["The free electrons' plasma energy is 4.18 eV (4.5 across c and 3.6 along c). The plasmon is given for light polarised across c, where the crystal conducts best. That polarisation's ε₁ first rises through zero at 1.08 eV, but with an ε₂ of 18 that is too damped to count as a plasmon. The lowest zero that is sharp, or has little loss, is the plasmon at 12.36 eV.", "Up to 8 eV, the mean ε₂ of the transitions between bands has a local peak of 20 at 1.2 eV. For light polarised across c, the ε₂ of the transitions between bands is already over 1 at 0.3 eV, the lowest energy that is looked at, so no onset is given. A clear window, in which it stays under 1 just above the plasmon, is looked for only where the plasmon lies under 5 eV.", "At 633 nm, by axis, ε is 5.6 + 13i across c and −7.5 + 20i along c. Depending on the polarisation, it reflects 41% across c and 62% along c, a contrast of 21 points.", "The absorption of a small sphere of it in water has no strong, clear peak between 0.5 and 5 eV, but rises to 61 μm² per μm³ by 5 eV. The sphere's plasmon needs ε₁ near −3.5 and a small ε₂.", "From 1.71 eV to 2.73 eV, ε₁ is negative for one polarisation and positive for another, and that is the widest of several such stretches. But to count as hyperbolic it has to be larger in size than ε₂ in both, and no such range is 0.05 eV wide. Within that stretch it comes nearest at 1.98 eV, where ε is 5.3 + 13i across c and −7.6 + 19i along c."]}, "run_times": {"this_property": ["r²SCAN single point with independent-particle optics (9 atoms, 384 k-points, 51 empty bands, k·p interpolation between the k-points): 33 min on 4 vCPUs (AMD EPYC)."]}}